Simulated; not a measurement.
{"formula": "ScTaRh2Sb2", "space_group": "Pmn2_1", "property": "refractive index and optical absorption", "method": {"name": "r²SCAN by independent particles, moved to HSE06's gap, without excitons, local fields, phonons or spin–orbit coupling", "program": "dft", "known_error": "In our tests on 54 crystals with direct gaps over 1.2 eV, it missed the refractive index measured below the gap by 3% on average, while Abbe numbers were about a quarter too high, and absorption near the edge was often only half the measured."}, "notes": ["If p, d or f levels of Sb form a band edge, spin–orbit coupling mixes them, which can brighten a weak or forbidden transition, though not one that parity forbids, and can shrink the spread between polarisations.", "The onsets share the error of HSE06's gap. In our tests on 13 compounds of Ru, Rh or Os without moments, to which it gave under 2.3 eV, HSE06's gap was always wider than the measured one, by 0.35 eV on average.", "The remaining notes are on the crystal's structure and ground state.", "With spin–orbit coupling a gap in r²SCAN is usually too narrow, so it needn't be nearer the real one than the gap without."], "caution": "Some of these results are doubtful; see the notes after them.", "structure": {"cell": {"a": 4.393, "b": 8.793, "c": 6.215}, "sites": [["Sc", "2a", 0, 0.1232, 0], ["Ta", "2a", 0, 0.6239, 0.0131], ["Rh", "2a", 0, 0.3869, 0.2717], ["Rh", "2a", 0, 0.8606, 0.2429], ["Sb", "2a", 0, 0.1222, 0.4973], ["Sb", "2a", 0, 0.6296, 0.5186]], "relaxed_in": "r²SCAN", "starting_structure": "a calculated one from the Open Quantum Materials Database"}, "values": {"refractive_index_at_long_wavelengths": 3.88, "electronic_permittivity": 15.0, "refractive_index_at_589_nm": 5.15, "refractive_index_at_589_nm_by_polarisation": {"along a": 5.11, "along b": 5.15, "along c": 5.2}, "birefringence_at_long_wavelengths": 0.012, "birefringence_at_589_nm": 0.092, "abbe_number": null, "onset_of_direct_absorption_at_1_per_μm_eV": 1.96, "onset_above_band_gap_eV": 0.76, "onset_of_direct_absorption_at_10_per_μm_eV": 2.19, "direct_absorption_at_589_nm_per_μm": 5.4, "efficiency_of_an_ideal_solar_cell_0.5_μm_thick_by_direct_absorption_percent": 13.6}, "ground_state": {"method": "r²SCAN", "program": "dft", "energy_above_hull_meV_per_atom": 0, "magnetic_order": "none"}, "notes_on_the_results": {"notes": ["Every transition is moved up by 0.27 eV, which makes the least direct gap 1.36 eV, as in HSE06. The band gap in HSE06 is 1.20 eV, and without phonons nothing is absorbed between the two.", "The transition across r²SCAN's least direct gap, at Γ, is forbidden or nearly so: its Kane energy 2|p|²/m is under 0.01 eV. The first transition at that point whose mean Kane energy is 1 eV or more lies 1.56 eV higher.", "Direct absorption that is under 1 per μm, but can still matter in a thick piece, begins at the least direct gap of 1.36 eV.", "Some polarisation reaches 1 per μm at 1.91 eV, and at 2.01 eV all of them do, a spread of 0.10 eV. By axis, it is first reached at 1.91 eV along a, 2.01 eV along b and 1.98 eV along c.", "Up to 8 eV, the mean ε₂, smoothed by 0.1 eV, has peaks of 27 at 3.0 eV and 17 at 5.0 eV.", "Light of 589 nm lies above the direct gap, so the index there is the real part of a complex one, which we haven't tested and which can change fast with the wavelength. The mean index rises by 0.9625 from 656 to 486 nm, for an Abbe number of 4.3, which doesn't count, since the crystal absorbs at or near those wavelengths.", "Sunlight (AM1.5G) offers 39.8 mA/cm² above the band gap of 1.20 eV, of which a film 500 nm thick on a mirror, with no reflection at its front, absorbs 16.7 by direct transitions. With only the radiative loss of a perfect absorber with that gap, a film's efficiency would be 13.6%.", "Spin–orbit coupling, which is left out, narrows the band gap by 0.12 eV, but hardly changes the least direct one.", "The remaining notes are on the crystal's structure and ground state.", "Without spin–orbit coupling, a narrow gap in r²SCAN of a compound of Sb, Te, Hg or Tl can be too wide as well as too narrow."]}, "run_times": {"this_property": ["HSE06 single point with band energies (12 atoms, 90 k-points, bands at 5 k-points): 34 s on 16 vCPUs (AMD EPYC).", "r²SCAN single point with independent-particle optics (12 atoms, 140 k-points, 70-point k-mesh for the optics, 175 bands, k·p interpolation between the k-points): 3.5 min on 4 vCPUs (Intel Xeon).", "r²SCAN single point with independent-particle optics (12 atoms, 140 k-points, 1 k-point for the optics, 58 empty bands): 89 s on 4 vCPUs (Intel Xeon).", "Together these used 29 vCPU-minutes."]}}